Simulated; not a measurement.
{"material": "amorphous Al₀.₉Ge₀.₁O₁.₅₅ on SiGe₃", "family": "amorphous insulators on silicon, germanium and other cubic channels", "design": {"channel": "SiGe3", "host": "Al", "guest": "Ge", "share": 0.1, "nitrogen": 0}, "what": "one periodic stack of amorphous Al₀.₉Ge₀.₁O₁.₅₅ and SiGe₃(001), with two interfaces", "formula": "Al52Ge70O106Si24", "method": "A stack is periodic, with two abrupt interfaces on SiGe₃(001), and has no native oxide, interlayer, hydrogen or fixed charge. The insulator has just enough extra anions to take the electrons of the faces' cut bonds. The channel is an unstrained, ordered cell of eight atoms, and not a random alloy. The insulator was melted and quenched between the faces by the learned potential PET-MAD, with every mass set to 25 u, under restraints that keep the channel whole, its back bonds free of anions, the anions apart and the film unpolarised. Then r²SCAN relaxed it for up to about eight steps at one k-point, with the channel's inner planes held, and lined up the two sides by the potentials at their atoms. The insulator's edges are medians over 6 cells of the glass alone, which PET-MAD quenched and r²SCAN relaxed. They are from PBE0 with 1/ε∞ of exact exchange, in one snapshot of PET-MAD's zero-point and 300 K vibrations. The channel's edges are HSE06's at r²SCAN's lattice, with the valence edge raised as spin–orbit coupling raises r²SCAN's. The code is our DFT code, but for the channel's lattice and spin–orbit shift and the glass's ε∞, which are VASP's.", "check_against_measurements": {"summary": "This method failed its check, against internal photoemission from one group on 12 channels and photoemission from seven groups on silicon. Between channels, a change in the insulator's conduction edge over the channel's valence edge was 0.68 eV off (root mean square), where 0.5 was allowed and predicting no change gives 0.70. A change of insulator was 0.69 eV off for electrons, against 0.64, and 0.87 for holes, against 0.92. Without silica, both were about twice as far off as predicting no change. Against internal photoemission, the conduction edges of insulators other than silica lay 0.5 eV too low on silicon, on average, and 0.5 eV too high on germanium. Barriers for holes were 0.7 eV too high on average, and Al₂O₃'s and HfO₂'s on silicon 0.9 to 2.3 eV too high. Nine of the alloy channels weren't compared, SiGe among them. The channel's gap, which the barrier for electrons subtracts, is unchecked, as are the density, the permittivity and the bonds.", "properties": {}}, "caveats": ["The potential feels no long-range field, and it sets where the ions near the interface end up, and so the interface's dipole. Melting eight pairs again in r²SCAN moved their mean barriers by up to 0.7 eV, and the standard errors leave that out.", "A stack has a gap if r²SCAN gives it over 0.3 eV at its one k-point. The others are averaged in, and the mean is unsound if they are the majority.", "By our own rule, a cell is partly crystallised if its cations' strongest Bragg peak is over half a perfect crystal's. Glassy ones have 0.15 to 0.4 of it, and some lie between.", "The hybrid's gaps of these glasses can miss those of real films by about 2 eV either way. Silica's is 9.9 eV against a measured 8.9 (Afanas'ev and Stesmans, 2000)."], "this_stack": {"electron_barrier_ev": 2.103, "hole_barrier_ev": 4.089, "r2scan_gap_at_one_k_point_ev": 0.677}, "mean_of_all_stacks": {"electron_barrier_ev": 2.319, "hole_barrier_ev": 3.873, "percent_with_a_gap": 70.0}, "partly_crystallised": false, "strongest_bragg_peak_of_the_cations": 0.264, "mean_atom_of_the_channel_faces": {"bonds_to_insulator_anions": 2.0, "bonds_to_insulator_cations": 0.062, "bonds_along_the_face": 0.0, "share_with_under_four_bonds": 0.062}, "largest_force_left_ev_angstrom": 0.263, "quench_ps": 14.4, "structure_from_learned_potential": {"lattice_angstrom": [[11.229, 0.0, 0.0], [0.0, 11.229, 0.0], [0.0, 0.0, 32.263]], "sites_fractional": [["Ge", 0.0255, 0.0177, 0.4249], ["Ge", 0.2422, 0.2333, 0.4296], ["Ge", 0.0309, 0.5316, 0.4418], ["Ge", 0.2508, 0.7376, 0.4219], ["Ge", 0.5278, 0.0211, 0.4418], ["Ge", 0.7283, 0.2391, 0.4329], ["Ge", 0.5243, 0.5108, 0.4347], ["Ge", 0.7306, 0.7256, 0.4349], ["Ge", 0.3875, 0.1171, 0.3922], ["Ge", 0.3845, 0.6089, 0.387], ["Ge", 0.864, 0.1237, 0.3899], ["Ge", 0.8773, 0.618, 0.3938], ["Si", 0.1315, 0.3885, 0.3942], ["Si", 0.1281, 0.8707, 0.3846], ["Si", 0.6289, 0.3779, 0.3888], ["Si", 0.6263, 0.8759, 0.3945], ["Si", 0.2547, 0.0007, 0.3478], ["Si", 0.2492, 0.4973, 0.3472], ["Si", 0.7452, 0.9944, 0.3489], ["Si", 0.7539, 0.4983, 0.3482], ["Ge", 0.0008, 0.2573, 0.3509], ["Ge", 0.9947, 0.7468, 0.3477], ["Ge", 0.502, 0.2524, 0.3484], ["Ge", 0.5024, 0.7543, 0.3491], ["Ge", 0.1264, 0.1236, 0.3045], ["Ge", 0.3736, 0.3764, 0.3045], ["Ge", 0.1264, 0.6236, 0.3045], ["Ge", 0.3736, 0.8764, 0.3045], ["Ge", 0.6264, 0.1236, 0.3045], ["Ge", 0.8736, 0.3764, 0.3045], ["Ge", 0.6264, 0.6236, 0.3045], ["Ge", 0.8736, 0.8764, 0.3045], ["Ge", 0.0014, 0.9986, 0.2601], ["Ge", 0.2486, 0.2514, 0.2601], ["Ge", 0.0014, 0.4986, 0.2601], ["Ge", 0.2486, 0.7514, 0.2601], ["Ge", 0.5014, 0.9986, 0.2601], ["Ge", 0.7486, 0.2514, 0.2601], ["Ge", 0.5014, 0.4986, 0.2601], ["Ge", 0.7486, 0.7514, 0.2601], ["Ge", 0.3736, 0.1236, 0.2166], ["Ge", 0.3736, 0.6236, 0.2166], ["Ge", 0.8736, 0.1236, 0.2166], ["Ge", 0.8736, 0.6236, 0.2166], ["Si", 0.1264, 0.3764, 0.2166], ["Si", 0.1264, 0.8764, 0.2166], ["Si", 0.6264, 0.3764, 0.2166], ["Si", 0.6264, 0.8764, 0.2166], ["Si", 0.2486, 0.9986, 0.174], ["Si", 0.2486, 0.4986, 0.174], ["Si", 0.7486, 0.9986, 0.174], ["Si", 0.7486, 0.4986, 0.174], ["Ge", 0.0014, 0.2514, 0.174], ["Ge", 0.0014, 0.7514, 0.174], ["Ge", 0.5014, 0.2514, 0.174], ["Ge", 0.5014, 0.7514, 0.174], ["Ge", 0.1264, 0.1236, 0.1305], ["Ge", 0.3736, 0.3764, 0.1305], ["Ge", 0.1264, 0.6236, 0.1305], ["Ge", 0.3736, 0.8764, 0.1305], ["Ge", 0.6264, 0.1236, 0.1305], ["Ge", 0.8736, 0.3764, 0.1305], ["Ge", 0.6264, 0.6236, 0.1305], ["Ge", 0.8736, 0.8764, 0.1305], ["Ge", 0.0003, 0.9998, 0.0851], ["Ge", 0.2552, 0.2436, 0.0862], ["Ge", 0.0016, 0.5006, 0.0843], ["Ge", 0.2466, 0.7509, 0.0835], ["Ge", 0.503, 0.9992, 0.0846], ["Ge", 0.7473, 0.2566, 0.0823], ["Ge", 0.5078, 0.4941, 0.0857], ["Ge", 0.7577, 0.7454, 0.0878], ["Ge", 0.3704, 0.1151, 0.0383], ["Ge", 0.3753, 0.6131, 0.0444], ["Ge", 0.868, 0.1195, 0.04], ["Ge", 0.8606, 0.612, 0.0391], ["Si", 0.1334, 0.3711, 0.0452], ["Si", 0.122, 0.8803, 0.0393], ["Si", 0.6428, 0.3989, 0.0356], ["Si", 0.6433, 0.8788, 0.0473], ["Si", 0.2141, 0.0226, 0.9937], ["Si", 0.2717, 0.4696, 0.0019], ["Si", 0.7632, 0.9777, 0.9962], ["Si", 0.702, 0.5418, 0.9731], ["Ge", 0.0135, 0.2416, 0.0018], ["Ge", 0.97, 0.7702, 0.998], ["Ge", 0.4874, 0.2725, 0.0012], ["Ge", 0.5189, 0.7435, 0.0117], ["O", 0.1517, 0.6499, 0.4573], ["Al", 0.5974, 0.248, 0.6562], ["O", 0.3559, 0.7761, 0.7673], ["O", 0.704, 0.8808, 0.8794], ["Al", 0.3263, 0.6222, 0.6492], ["O", 0.0051, 0.515, 0.8068], ["Al", 0.8523, 0.2953, 0.52], ["O", 0.9328, 0.0221, 0.8798], ["O", 0.8847, 0.9317, 0.5407], ["Ge", 0.5381, 0.9593, 0.7657], ["O", 0.9877, 0.5208, 0.4933], ["O", 0.0303, 0.7147, 0.949], ["Al", 0.5872, 0.4798, 0.8916], ["Al", 0.0353, 0.953, 0.5291], ["O", 0.7683, 0.2298, 0.7402], ["O", 0.6618, 0.9445, 0.5802], ["O", 0.3686, 0.3741, 0.9797], ["O", 0.2402, 0.2102, 0.4832], ["Al", 0.4884, 0.7094, 0.7921], ["Al", 0.9666, 0.8397, 0.7786], ["O", 0.0657, 0.9738, 0.652], ["Al", 0.8364, 0.364, 0.6177], ["Al", 0.9213, 0.6124, 0.9132], ["Al", 0.8268, 0.7527, 0.6964], ["Al", 0.1113, 0.2056, 0.5921], ["Al", 0.2807, 0.7036, 0.7242], ["Al", 0.9576, 0.1432, 0.8437], ["Al", 0.2857, 0.9848, 0.7192], ["O", 0.9792, 0.2117, 0.6215], ["O", 0.8933, 0.3885, 0.564], ["O", 0.6926, 0.6451, 0.6957], ["Ge", 0.8597, 0.8911, 0.87], ["Al", 0.6983, 0.4905, 0.6735], ["Al", 0.4957, 0.1524, 0.8393], ["O", 0.1617, 0.5432, 0.5431], ["O", 0.7947, 0.7609, 0.6358], ["Al", 0.3135, 0.1655, 0.655], ["Al", 0.1049, 0.1686, 0.5036], ["O", 0.6839, 0.0462, 0.9623], ["O", 0.2562, 0.165, 0.6041], ["Al", 0.1308, 0.3355, 0.7152], ["O", 0.3573, 0.7497, 0.6155], ["O", 0.0906, 0.0876, 0.5518], ["O", 0.2219, 0.3887, 0.7553], ["O", 0.4528, 0.4408, 0.4752], ["O", 0.7028, 0.2714, 0.6129], ["O", 0.8656, 0.86, 0.8173], ["O", 0.3511, 0.8311, 0.4482], ["Al", 0.3546, 0.8588, 0.9384], ["O", 0.0453, 0.7941, 0.5209], ["Al", 0.4027, 0.1855, 0.582], ["O", 0.2137, 0.844, 0.7103], ["Al", 0.5622, 0.7463, 0.6965], ["O", 0.2298, 0.2921, 0.9138], ["Al", 0.2741, 0.4468, 0.5726], ["O", 0.8997, 0.0962, 0.6981], ["O", 0.9837, 0.0701, 0.7943], ["O", 0.454, 0.2141, 0.6347], ["O", 0.7821, 0.1663, 0.5433], ["O", 0.1191, 0.1401, 0.4127], ["O", 0.253, 0.969, 0.9494], ["O", 0.6312, 0.1326, 0.4567], ["O", 0.1408, 0.3446, 0.5698], ["Ge", 0.1555, 0.4808, 0.7897], ["O", 0.829, 0.0104, 0.6216], ["O", 0.2953, 0.4981, 0.6222], ["Al", 0.4087, 0.903, 0.6328], ["O", 0.4356, 0.4473, 0.8958], ["O", 0.1768, 0.0612, 0.7503], ["Al", 0.1354, 0.0238, 0.8022], ["Al", 0.7924, 0.0263, 0.5693], ["O", 0.979, 0.5652, 0.625], ["Al", 0.4286, 0.7033, 0.8835], ["O", 0.4379, 0.8434, 0.9818], ["O", 0.9744, 0.2917, 0.8635], ["O", 0.8105, 0.7861, 0.4759], ["O", 0.9846, 0.7312, 0.6828], ["O", 0.6438, 0.1089, 0.675], ["Al", 0.151, 0.6747, 0.5141], ["O", 0.7467, 0.5148, 0.62], ["O", 0.4107, 0.5527, 0.5522], ["O", 0.0742, 0.5737, 0.8918], ["O", 0.8281, 0.3885, 0.6754], ["O", 0.0322, 0.4622, 0.7071], ["Al", 0.6984, 0.7214, 0.8566], ["O", 0.5691, 0.2312, 0.8008], ["Ge", 0.7089, 0.1853, 0.7868], ["Al", 0.399, 0.8369, 0.4986], ["O", 0.878, 0.48, 0.8826], ["Al", 0.8067, 0.3349, 0.8724], ["O", 0.1932, 0.6291, 0.7733], ["O", 0.8053, 0.2022, 0.8286], ["O", 0.2979, 0.7164, 0.9193], ["O", 0.4949, 0.8053, 0.5409], ["O", 0.2134, 0.2409, 0.6848], ["O", 0.6146, 0.6551, 0.9796], ["O", 0.1205, 0.1295, 0.987], ["Al", 0.6673, 0.4973, 0.801], ["O", 0.8961, 0.7123, 0.7533], ["O", 0.7929, 0.3229, 0.4714], ["O", 0.8309, 0.583, 0.957], ["O", 0.6816, 0.034, 0.7626], ["O", 0.7583, 0.62, 0.8187], ["O", 0.4238, 0.0217, 0.7392], ["O", 0.1498, 0.1286, 0.8418], ["O", 0.6445, 0.4523, 0.9404], ["O", 0.8628, 0.8822, 0.9789], ["Al", 0.8753, 0.5853, 0.7842], ["Al", 0.5276, 0.9722, 0.5526], ["Al", 0.642, 0.1501, 0.9245], ["O", 0.1737, 0.4033, 0.8387], ["O", 0.0076, 0.2584, 0.7381], ["Al", 0.9499, 0.075, 0.6473], ["O", 0.0507, 0.0282, 0.4805], ["O", 0.797, 0.4587, 0.7633], ["O", 0.5875, 0.3887, 0.6794], ["O", 0.5777, 0.6373, 0.884], ["Al", 0.8806, 0.7777, 0.523], ["O", 0.6173, 0.6282, 0.4547], ["O", 0.3787, 0.2314, 0.8608], ["Al", 0.22, 0.2573, 0.8602], ["O", 0.418, 0.6745, 0.693], ["O", 0.4814, 0.975, 0.4937], ["Al", 0.7488, 0.0597, 0.7092], ["O", 0.9953, 0.9238, 0.7346], ["O", 0.5401, 0.5667, 0.7842], ["O", 0.5753, 0.7937, 0.8279], ["O", 0.5723, 0.0829, 0.8809], ["O", 0.1289, 0.8599, 0.8061], ["Al", 0.1629, 0.6389, 0.9308], ["O", 0.45, 0.8603, 0.8946], ["O", 0.5007, 0.2284, 0.9441], ["O", 0.8458, 0.6673, 0.5565], ["O", 0.3554, 0.6876, 0.8367], ["O", 0.201, 0.6284, 0.6831], ["Al", 0.56, 0.9273, 0.8628], ["O", 0.0058, 0.2852, 0.5062], ["Al", 0.0501, 0.5856, 0.6737], ["O", 0.5352, 0.1395, 0.5547], ["Al", 0.4834, 0.4263, 0.529], ["Al", 0.8755, 0.3486, 0.7265], ["O", 0.3808, 0.3295, 0.5564], ["O", 0.3295, 0.0074, 0.6666], ["O", 0.626, 0.3743, 0.537], ["Al", 0.6492, 0.2431, 0.562], ["O", 0.1986, 0.5333, 0.9666], ["O", 0.553, 0.8527, 0.6538], ["Al", 0.3935, 0.7027, 0.5636], ["Al", 0.0234, 0.4467, 0.8616], ["Al", 0.0389, 0.4298, 0.5385], ["O", 0.8568, 0.7334, 0.8847], ["O", 0.491, 0.001, 0.8171], ["Ge", 0.3823, 0.3163, 0.9169], ["Al", 0.0669, 0.8654, 0.6895], ["O", 0.669, 0.4143, 0.8493], ["O", 0.5673, 0.8112, 0.748], ["O", 0.7491, 0.2479, 0.911], ["Ge", 0.8454, 0.6337, 0.6081], ["O", 0.7559, 0.8976, 0.6941], ["Al", 0.7071, 0.9052, 0.6369], ["Al", 0.0086, 0.0949, 0.7394], ["O", 0.409, 0.9878, 0.5877], ["O", 0.2837, 0.7552, 0.5253], ["Al", 0.2451, 0.749, 0.8053]]}, "structure_after_r2scan": {"lattice_angstrom": [[11.229, 0.0, 0.0], [0.0, 11.229, 0.0], [0.0, 0.0, 32.263]], "sites_fractional": [["Ge", 0.0224, 0.0213, 0.4253], ["Ge", 0.2453, 0.2404, 0.4336], ["Ge", 0.0295, 0.5344, 0.4415], ["Ge", 0.247, 0.7424, 0.4208], ["Ge", 0.5275, 0.0272, 0.4396], ["Ge", 0.729, 0.2424, 0.4325], ["Ge", 0.5235, 0.5158, 0.4343], ["Ge", 0.7298, 0.7296, 0.4348], ["Ge", 0.3814, 0.1216, 0.3929], ["Ge", 0.3818, 0.6123, 0.3871], ["Ge", 0.8638, 0.1248, 0.3898], ["Ge", 0.8757, 0.6204, 0.3941], ["Si", 0.1344, 0.3902, 0.3955], ["Si", 0.1261, 0.8775, 0.3846], ["Si", 0.6283, 0.3807, 0.3893], ["Si", 0.6266, 0.8787, 0.3947], ["Si", 0.2548, 0.0027, 0.3471], ["Si", 0.2494, 0.4977, 0.3468], ["Si", 0.7456, 0.9953, 0.3481], ["Si", 0.7544, 0.4991, 0.348], ["Ge", 0.0035, 0.2581, 0.351], ["Ge", 0.9949, 0.7486, 0.3476], ["Ge", 0.5013, 0.2536, 0.3483], ["Ge", 0.5032, 0.7559, 0.3489], ["Ge", 0.1264, 0.1236, 0.3045], ["Ge", 0.3736, 0.3764, 0.3045], ["Ge", 0.1264, 0.6236, 0.3045], ["Ge", 0.3736, 0.8764, 0.3045], ["Ge", 0.6264, 0.1236, 0.3045], ["Ge", 0.8736, 0.3764, 0.3045], ["Ge", 0.6264, 0.6236, 0.3045], ["Ge", 0.8736, 0.8764, 0.3045], ["Ge", 0.0014, 0.9986, 0.2601], ["Ge", 0.2486, 0.2514, 0.2601], ["Ge", 0.0014, 0.4986, 0.2601], ["Ge", 0.2486, 0.7514, 0.2601], ["Ge", 0.5014, 0.9986, 0.2601], ["Ge", 0.7486, 0.2514, 0.2601], ["Ge", 0.5014, 0.4986, 0.2601], ["Ge", 0.7486, 0.7514, 0.2601], ["Ge", 0.3736, 0.1236, 0.2166], ["Ge", 0.3736, 0.6236, 0.2166], ["Ge", 0.8736, 0.1236, 0.2166], ["Ge", 0.8736, 0.6236, 0.2166], ["Si", 0.1264, 0.3764, 0.2166], ["Si", 0.1264, 0.8764, 0.2166], ["Si", 0.6264, 0.3764, 0.2166], ["Si", 0.6264, 0.8764, 0.2166], ["Si", 0.2486, 0.9986, 0.174], ["Si", 0.2486, 0.4986, 0.174], ["Si", 0.7486, 0.9986, 0.174], ["Si", 0.7486, 0.4986, 0.174], ["Ge", 0.0014, 0.2514, 0.174], ["Ge", 0.0014, 0.7514, 0.174], ["Ge", 0.5014, 0.2514, 0.174], ["Ge", 0.5014, 0.7514, 0.174], ["Ge", 0.1264, 0.1236, 0.1305], ["Ge", 0.3736, 0.3764, 0.1305], ["Ge", 0.1264, 0.6236, 0.1305], ["Ge", 0.3736, 0.8764, 0.1305], ["Ge", 0.6264, 0.1236, 0.1305], ["Ge", 0.8736, 0.3764, 0.1305], ["Ge", 0.6264, 0.6236, 0.1305], ["Ge", 0.8736, 0.8764, 0.1305], ["Ge", 0.0001, 0.9983, 0.0852], ["Ge", 0.2554, 0.2406, 0.0868], ["Ge", 0.9981, 0.5051, 0.086], ["Ge", 0.2451, 0.7498, 0.0844], ["Ge", 0.4996, 0.9995, 0.0856], ["Ge", 0.7437, 0.2579, 0.083], ["Ge", 0.505, 0.4942, 0.086], ["Ge", 0.7569, 0.7458, 0.0882], ["Ge", 0.3645, 0.108, 0.0382], ["Ge", 0.369, 0.6102, 0.0443], ["Ge", 0.852, 0.1112, 0.0407], ["Ge", 0.8498, 0.6032, 0.0403], ["Si", 0.1309, 0.3752, 0.0483], ["Si", 0.1146, 0.8707, 0.0394], ["Si", 0.6356, 0.3951, 0.035], ["Si", 0.632, 0.8717, 0.0486], ["Si", 0.2084, 0.0123, 0.9962], ["Si", 0.264, 0.4669, 0.0025], ["Si", 0.7479, 0.9644, 0.9971], ["Si", 0.6846, 0.5234, 0.975], ["Ge", 0.0206, 0.2202, 0.0157], ["Ge", 0.9574, 0.7602, 0.0], ["Ge", 0.4764, 0.2666, 0.0022], ["Ge", 0.5126, 0.7368, 0.0109], ["O", 0.1467, 0.6562, 0.4566], ["Al", 0.5918, 0.2516, 0.6552], ["O", 0.3278, 0.739, 0.764], ["O", 0.6839, 0.8668, 0.8756], ["Al", 0.3318, 0.6334, 0.6444], ["O", 0.9669, 0.472, 0.8092], ["Al", 0.8554, 0.2975, 0.5199], ["O", 0.908, 0.0022, 0.8824], ["O", 0.8836, 0.9313, 0.543], ["Ge", 0.5045, 0.9596, 0.7648], ["O", 0.9877, 0.5223, 0.4933], ["O", 0.0109, 0.7033, 0.9504], ["Al", 0.563, 0.4671, 0.8917], ["Al", 0.0335, 0.952, 0.5307], ["O", 0.7484, 0.2129, 0.7446], ["O", 0.6592, 0.948, 0.5765], ["O", 0.3576, 0.3682, 0.9811], ["O", 0.248, 0.2154, 0.4876], ["Al", 0.462, 0.6922, 0.7918], ["Al", 0.9585, 0.8179, 0.7786], ["O", 0.0545, 0.9842, 0.6561], ["Al", 0.8409, 0.357, 0.6186], ["Al", 0.8964, 0.5927, 0.9157], ["Al", 0.8242, 0.7467, 0.6967], ["Al", 0.1037, 0.2089, 0.5889], ["Al", 0.2927, 0.7448, 0.7122], ["Al", 0.9307, 0.125, 0.8474], ["Al", 0.2554, 0.0308, 0.714], ["O", 0.9714, 0.2154, 0.6218], ["O", 0.8935, 0.3891, 0.5644], ["O", 0.6896, 0.6461, 0.6946], ["Ge", 0.8415, 0.8686, 0.8713], ["Al", 0.6983, 0.4914, 0.6734], ["Al", 0.4686, 0.1371, 0.8412], ["O", 0.1644, 0.5453, 0.5414], ["O", 0.7968, 0.762, 0.6347], ["Al", 0.316, 0.1642, 0.6517], ["Al", 0.1002, 0.1646, 0.4956], ["O", 0.6662, 0.0314, 0.9637], ["O", 0.2496, 0.1726, 0.6031], ["Al", 0.1262, 0.3226, 0.7151], ["O", 0.3555, 0.7595, 0.6103], ["O", 0.0866, 0.0919, 0.5492], ["O", 0.1967, 0.37, 0.7609], ["O", 0.452, 0.4449, 0.4749], ["O", 0.7029, 0.2707, 0.6134], ["O", 0.8645, 0.8331, 0.8198], ["O", 0.348, 0.8374, 0.4462], ["Al", 0.3379, 0.8474, 0.9381], ["O", 0.0423, 0.792, 0.5238], ["Al", 0.3978, 0.189, 0.5785], ["O", 0.2054, 0.8734, 0.7098], ["Al", 0.5726, 0.7659, 0.6935], ["O", 0.2095, 0.2735, 0.9189], ["Al", 0.2713, 0.4514, 0.5724], ["O", 0.8762, 0.0877, 0.6994], ["O", 0.9562, 0.0645, 0.7962], ["O", 0.4509, 0.2202, 0.6315], ["O", 0.7818, 0.171, 0.5434], ["O", 0.0996, 0.1616, 0.4333], ["O", 0.2424, 0.9614, 0.9512], ["O", 0.6292, 0.138, 0.4561], ["O", 0.1361, 0.3538, 0.5728], ["Ge", 0.125, 0.4572, 0.7957], ["O", 0.8194, 0.0124, 0.6218], ["O", 0.2954, 0.504, 0.6219], ["Al", 0.4076, 0.9103, 0.6277], ["O", 0.4127, 0.4298, 0.8961], ["O", 0.1428, 0.0658, 0.7527], ["Al", 0.1095, 0.0148, 0.8033], ["Al", 0.79, 0.0306, 0.5684], ["O", 0.9918, 0.5837, 0.6196], ["Al", 0.4044, 0.6917, 0.8828], ["O", 0.4287, 0.8302, 0.9795], ["O", 0.9443, 0.2705, 0.8688], ["O", 0.8089, 0.7914, 0.4761], ["O", 0.9832, 0.7278, 0.6841], ["O", 0.6273, 0.114, 0.6772], ["Al", 0.1491, 0.6774, 0.5132], ["O", 0.7601, 0.5133, 0.6219], ["O", 0.412, 0.5587, 0.5517], ["O", 0.0469, 0.5529, 0.8949], ["O", 0.8256, 0.3846, 0.6783], ["O", 0.0723, 0.4527, 0.6927], ["Al", 0.6731, 0.7063, 0.8559], ["O", 0.5425, 0.2162, 0.8029], ["Ge", 0.6825, 0.1682, 0.7901], ["Al", 0.395, 0.8465, 0.4962], ["O", 0.8492, 0.4621, 0.8853], ["Al", 0.7791, 0.3182, 0.8749], ["O", 0.1335, 0.6104, 0.7901], ["O", 0.7762, 0.1828, 0.8326], ["O", 0.2754, 0.706, 0.9189], ["O", 0.4927, 0.814, 0.5377], ["O", 0.2218, 0.2, 0.6932], ["O", 0.6128, 0.6483, 0.981], ["O", 0.1133, 0.1207, 0.9889], ["Al", 0.6459, 0.4836, 0.8012], ["O", 0.8841, 0.6929, 0.7536], ["O", 0.7935, 0.3239, 0.4718], ["O", 0.8194, 0.551, 0.9608], ["O", 0.6539, 0.0229, 0.7634], ["O", 0.7377, 0.6052, 0.8193], ["O", 0.3907, 0.0331, 0.7419], ["O", 0.1223, 0.1097, 0.8461], ["O", 0.6191, 0.4451, 0.9405], ["O", 0.8505, 0.873, 0.9808], ["Al", 0.8557, 0.5682, 0.7856], ["Al", 0.5257, 0.9812, 0.5488], ["Al", 0.6168, 0.1316, 0.9257], ["O", 0.1444, 0.38, 0.8446], ["O", 0.988, 0.2575, 0.7351], ["Al", 0.9362, 0.0802, 0.6489], ["O", 0.0397, 0.0121, 0.4809], ["O", 0.7716, 0.446, 0.763], ["O", 0.5851, 0.392, 0.6781], ["O", 0.5518, 0.6241, 0.8834], ["Al", 0.8777, 0.7797, 0.5233], ["O", 0.6139, 0.6347, 0.4546], ["O", 0.3523, 0.2129, 0.8641], ["Al", 0.1929, 0.2368, 0.8654], ["O", 0.425, 0.6964, 0.6856], ["O", 0.4766, 0.9844, 0.4915], ["Al", 0.7254, 0.0493, 0.7102], ["O", 0.9711, 0.9123, 0.7357], ["O", 0.5198, 0.5526, 0.7843], ["O", 0.5536, 0.7789, 0.8256], ["O", 0.5485, 0.0657, 0.8817], ["O", 0.1136, 0.8515, 0.8039], ["Al", 0.1403, 0.6265, 0.9309], ["O", 0.4298, 0.8468, 0.8936], ["O", 0.4791, 0.2131, 0.9457], ["O", 0.8325, 0.6682, 0.5551], ["O", 0.338, 0.6812, 0.8351], ["O", 0.2064, 0.6594, 0.6774], ["Al", 0.5383, 0.9114, 0.861], ["O", 0.0088, 0.2862, 0.5073], ["Al", 0.0649, 0.5889, 0.6683], ["O", 0.535, 0.1472, 0.5527], ["Al", 0.4813, 0.4316, 0.5286], ["Al", 0.8447, 0.33, 0.7291], ["O", 0.3766, 0.3358, 0.5555], ["O", 0.3331, 0.0088, 0.663], ["O", 0.6235, 0.382, 0.5385], ["Al", 0.6485, 0.2496, 0.5619], ["O", 0.187, 0.5266, 0.9674], ["O", 0.5523, 0.8607, 0.6475], ["Al", 0.3935, 0.7092, 0.5594], ["Al", 0.9932, 0.4244, 0.8649], ["Al", 0.0398, 0.4322, 0.5383], ["O", 0.8268, 0.7147, 0.889], ["O", 0.4633, 0.9878, 0.8176], ["Ge", 0.3614, 0.3004, 0.9186], ["Al", 0.0559, 0.8685, 0.6912], ["O", 0.6456, 0.4004, 0.8497], ["O", 0.5344, 0.8159, 0.7455], ["O", 0.7192, 0.2348, 0.9137], ["Ge", 0.8499, 0.6358, 0.6064], ["O", 0.731, 0.8838, 0.6946], ["Al", 0.7044, 0.8992, 0.6318], ["Al", 0.9822, 0.0912, 0.7417], ["O", 0.4039, 0.9991, 0.5831], ["O", 0.282, 0.7601, 0.5224], ["Al", 0.2197, 0.729, 0.8036]]}, "definitions": "The barrier for holes is the channel's valence edge less the insulator's, and that for electrons is the insulator's conduction edge less the channel's. By our own rule, the glass's valence edge passes over one filled level for every 20 anions, which in oxides usually puts it 0.2 to 0.7 eV under the highest, and with nitrogen can put it further. Its conduction edge passes over up to as many empty levels that are spread over fewer than ten atoms.", "run_times": ["r²SCAN and HSE06 on the channel's crystal in our DFT code (8 atoms): 227 s on 16 vCPUs (AMD EPYC).", "melt, quench and vibrations of the glass with PET-MAD, 6 runs (125 atoms): 2,701 to 3,593 s each on 4 vCPUs (AMD EPYC).", "r²SCAN relaxation of the glass in our DFT code, 6 runs (125 atoms): 142 to 636 s each on 16 vCPUs (AMD EPYC, Intel Xeon).", "levels of the glass in our DFT code, once with HSE06 and twice with dielectric-dependent PBE0, 6 runs (125 atoms): 190 to 408 s each on 16 vCPUs (AMD EPYC, Intel Xeon).", "melt and quench of the insulator on the channel with PET-MAD, 10 runs (252 atoms): 618 to 1,650 s each on 16 vCPUs (AMD EPYC, Intel Xeon).", "r²SCAN relaxation of the stack in our DFT code, 10 runs (252 atoms): 193 to 648 s each on 16 vCPUs (AMD EPYC, Intel Xeon)."]}